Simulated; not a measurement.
{"formula": "Ba2Pt4SnBi3", "space_group": "P-4m2", "property": "orbital make-up of the electronic states", "method": {"name": "r²SCAN+rVV10, with Löwdin's projections of the states", "program": "our DFT code", "known_error": "In our tests on 61 crystals, our DFT code and VASP agreed within 0.05 eV on a centre and 1 point on a share nine times in ten, but another choice of orbitals often changes a share by 10 to 60% of itself, and typically moves a centre by 0.1 eV, or by 0.3 for an early metal's d and 0.7 for a metal's p."}, "notes": ["Our DFT code projects the states on free atoms' orbitals, made orthogonal by Löwdin's method, and our own script averages over energy, so counts and shares are approximate.", "A shell's centre is the mean energy of the middle 80% of its filled states, over all its element's atoms, and its marks are the means around their 10% and 90% points. Its count includes its share of the bonds, so a formally empty shell has one too.", "Energies are from the Fermi level, and states are counted down to −12 eV, or −17 for Ba 5p, Sn 5s, Sn 5p, Bi 6s and Bi 6p. A shell may have gaps between its marks, so its centre is a mean and needn't be a level. Weight in a distant band can pull a mark far out, and the centre too.", "Densities of states are of both spins, and are converged to about 5%, except beside narrow peaks and in dips. Those at the Fermi level are averaged over about 0.1 eV, so beside a steep edge they take in its tail.", "The rest of the states lies in shells that aren't named, such as most elements' outer s, or in no orbital, as between the atoms. Most metals' empty p shells aren't projected on, so their neighbours' counts and shares take in part of that weight.", "The empty d shell of Ba is projected on for the shares, and not for the counts.", "The d shell of Ba is wide enough to take in part of the neighbours' states, so its weight at the Fermi level can be too high.", "These states are calculated without spin–orbit coupling, which would split Ba 5p, Bi 6p, Pt 5d and Sn 5p."], "values": {"filled_shells": {"Ba 5p": {"electrons_per_atom": 6.0, "centre_eV": -13.63, "lower_mark_eV": -13.8, "upper_mark_eV": -12.8}, "Pt 5d": {"electrons_per_atom": 9.2, "centre_eV": -3.16, "lower_mark_eV": -4.6, "upper_mark_eV": -1.6}, "Sn 5s": {"electrons_per_atom": 1.6, "centre_eV": -7.48, "lower_mark_eV": -8.9, "upper_mark_eV": -2.0}, "Sn 5p": {"electrons_per_atom": 2.9, "centre_eV": -3.02, "lower_mark_eV": -7.2, "upper_mark_eV": -0.5}, "Bi 6s": {"electrons_per_atom": 1.8, "centre_eV": -11.37, "lower_mark_eV": -12.6, "upper_mark_eV": -5.3}, "Bi 6p": {"electrons_per_atom": 3.5, "centre_eV": -3.53, "lower_mark_eV": -5.9, "upper_mark_eV": -0.6}}, "states_at_the_fermi_level_per_eV_per_atom": 0.55, "mean_states_per_eV_per_atom_in_ranges_from_the_fermi_level": {"−1.5 to 0 eV": 0.55, "−0.3 to 0 eV": 0.51, "0 to 0.3 eV": 0.48, "0 to 1.5 eV": 0.37}, "shares_at_the_fermi_level_percent": {"Bi 6p": 29, "Pt 5d": 28, "Ba 5d": 19, "Sn 5p": 9, "Bi 6s": 4, "Sn 5s": 2, "the rest": 9}, "states_at_the_fermi_level_per_eV_per_atom_of_its_element": {"Ba 5d": 0.53, "Pt 5d": 0.39, "Sn 5s": 0.12, "Sn 5p": 0.49, "Bi 6s": 0.067, "Bi 6p": 0.53}}, "structure": {"cell": {"a": 4.879, "c": 10.719}, "sites": [["Ba", "2g", 0, 0.5, 0.2438], ["Pt", "1a", 0, 0, 0], ["Pt", "1b", 0.5, 0.5, 0], ["Pt", "2g", 0, 0.5, 0.6172], ["Sn", "1c", 0.5, 0.5, 0.5], ["Bi", "1d", 0, 0, 0.5], ["Bi", "2g", 0, 0.5, 0.8761]], "relaxed_in": "r²SCAN+rVV10", "starting_structure": "a calculated one from the Alexandria database"}, "ground_state": {"method": "r²SCAN+rVV10", "program": "our DFT code", "energy_above_hull_meV_per_atom": 34, "magnetic_order": "none"}, "notes_on_the_results": {"notes": ["Within 1.5 eV of the Fermi level the density of states, per eV and atom and averaged over about 0.1 eV, is highest (0.80) at −1.15 eV. It stays above half of that from −1.38 to +0.62 eV. Within 1.5 eV of the Fermi level it is lowest (0.25) at +1.15 eV."]}, "run_times": {"this_property": ["Our DFT code, r²SCAN+rVV10 single point with density of states, 2 runs (10 atoms, 196 k-points, 1,176-point k-mesh for the density of states): 43 to 57 s each on 16 vCPUs.", "Of these, the runs added for the analysis of the shells (methods run: r²SCAN+rVV10) used 15 vCPU-minutes.", "Of these, the runs added for the analysis of the Fermi level (methods run: r²SCAN+rVV10) used 11 vCPU-minutes.", "A calculation may also rest on runs that weren't added for it."]}}